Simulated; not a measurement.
{"formula": "Te", "space_group": "Cmmm", "property": "band gap", "method": {"name": "HSE06, without phonons or spin–orbit coupling, but for the values that name the coupling", "program": "dft", "known_error": "In our tests HSE06 closed several narrow gaps, of up to 0.3 eV, and an optical one of 0.75 eV. A zero can also be false where the real crystal has a lower symmetry."}, "notes": ["The calculation keeps the crystal's symmetry, so it could miss a gap that needs orbitals or charges to order, or atoms to pair."], "caution": "The crystal's structure or ground state is in some doubt; see the notes after the results.", "values": {"band_gap_eV": 0.0, "band_gap_with_spin_orbit_eV": 0.0}, "measured": ["Measured on Te (hexagonal): band gap 0.32 eV (300 K, direct).", "Measured on Te (P3121): band gap 0.34 eV (at 10 K, by optical absorption, on a single crystal).", "Measured on Te (trigonal): band gap 0.33 eV (300 K, direct)."], "structure": {"cell": {"a": 3.931, "b": 11.15, "c": 3.132}, "sites": [["Te", "4i", 0, 0.1243, 0]], "relaxed_in": "r²SCAN+rVV10", "starting_structure": "a calculated one from the Alexandria database"}, "ground_state": {"method": "r²SCAN+rVV10", "program": "dft", "energy_above_hull_meV_per_atom": 127, "band_gap_eV": 0.0, "band_gap_with_spin_orbit_eV": 0.0, "magnetic_order": "none"}, "notes_on_the_results": {"notes": ["When HSE06 is made self-consistent with spin–orbit coupling, there is still no gap.", "The remaining notes are on the crystal's structure and ground state.", "The crystal's relaxation began in space group P2/m with 2 atoms in the primitive cell, and ended within 0.03 Å of the higher symmetry of space group Cmmm.", "The crystal lies 127 meV per atom above another structure of this formula, a measured one (COD 9008580) in space group P3_221."]}, "run_times": {"this_property": ["HSE06 single point with band energies (2 atoms, 252 k-points, bands at 8 k-points): 18 s on 16 vCPUs (Intel Xeon).", "r²SCAN+SOC single point with band energies (2 atoms, 378 k-points, with a search for the band edges over many further k-points): 21 s on 4 vCPUs (Intel Xeon).", "HSE06+SOC single point with band energies (2 atoms, 252 k-points, bands at 4 k-points): 43 s on 16 vCPUs (AMD EPYC).", "r²SCAN single point, 2 runs (2 atoms): 5 s (120 k-points) and 28 s (3,060 k-points) on 4 vCPUs (Intel Xeon).", "r²SCAN single point with band energies (2 atoms, 672 k-points, bands at 808 k-points): 17 s on 4 vCPUs (Intel Xeon).", "Together these used 21 vCPU-minutes."]}}